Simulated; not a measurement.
{"formula": "Ag2SiTe3", "space_group": "Cc", "property": "quasiparticle band gap", "method": {"name": "G₀W₀ from r²SCAN, without phonons or spin–orbit coupling, but for the values that name the coupling", "program": "dft", "known_error": "In our tests on 16 compounds of silver, whose filled d levels lie near the valence top, G₀W₀ from r²SCAN was 0.2 eV narrower than the measured gap on average."}, "notes": ["For the gap with spin–orbit coupling, each band edge is moved as the coupling moves it in r²SCAN.", "The DFT code gives the quasiparticle levels, and our own scripts extrapolate them in plane waves and k-points and interpolate them onto a denser mesh of k-points."], "caution": "Some of these results are doubtful; see the notes after them.", "structure": {"cell": {"a": 7.431, "b": 13.48, "c": 7.399, "beta": 105.87}, "sites": [["Ag", "4a", 0, 0.0958, 0], ["Ag", "4a", 0.0325, 0.2654, 0.5385], ["Si", "4a", 0.0421, 0.42, 0.0421], ["Te", "4a", 0.3884, 0.4161, 0.1143], ["Te", "4a", 0.3988, 0.0695, 0.1777], ["Te", "4a", 0.4135, 0.2321, 0.6507]], "relaxed_in": "r²SCAN+rVV10", "starting_structure": "a guess, made by putting other elements into another crystal's structure, and relaxing or resizing it with learned potentials"}, "values": {"band_gap_eV": 1.16, "gap_type": "direct", "valence_top_at": "Γ", "conduction_bottom_at": "Γ", "least_direct_gap_eV": 1.16, "numerical_error_eV": 0.08, "quasiparticle_weight_at_valence_top": 0.74, "quasiparticle_weight_at_conduction_bottom": 0.75, "gap_between_the_same_states_in_r²SCAN_eV": 0.72, "gap_between_the_same_states_with_bare_exchange_eV": 6.1, "band_gap_with_spin_orbit_eV": 1.02, "least_direct_gap_with_spin_orbit_eV": 1.02}, "ground_state": {"method": "r²SCAN+rVV10", "program": "dft", "energy_above_hull_meV_per_atom": 21, "band_gap_eV": 0.71, "band_gap_with_spin_orbit_eV": 0.56, "magnetic_order": "none"}, "notes_on_the_results": {"notes": ["Those differ slightly, which adds to the error of any difference between the runs, and can by itself fail a check.", "G₀W₀ starts from r²SCAN without rVV10, whose gap on this structure is 0.72 eV.", "On 18 k-points, with the screening and the empty bands cut off at 100 eV, G₀W₀'s gap is an unconverged 1.05 eV. Extrapolating the mesh, from 8 and 18 points, changes that by +0.07 eV. Extrapolating the basis, by runs with harder PAW files and cutoffs of up to 260 eV on a coarser mesh, and by a remainder that is fitted to higher cutoffs in small cells, changes it by +0.05 eV. The numerical error is about ±0.08 eV, mostly from the k-mesh.", "The remaining notes are on the crystal's structure and ground state.", "Another structure of this formula, one built by analogy with a form of Ag₂SiS₃, in space group P2_1/c, lies 6 meV per atom below the crystal."]}, "run_times": {"this_property": ["G₀W₀@r²SCAN quasiparticle energies with their ground state, 2 runs (12 atoms, 899 bands, 100 eV screening cutoff): 23 s (4 k-points) and 42 s (2×2×2 k-mesh) on 4 vCPUs (AMD EPYC).", "G₀W₀@r²SCAN quasiparticle energies with their ground state (12 atoms, 18 k-points, 899 bands, 100 eV screening cutoff): 36 s on 16 vCPUs (AMD EPYC).", "G₀W₀@r²SCAN quasiparticle energies with their ground state (12 atoms, 4 k-points, 961 bands, 105 eV screening cutoff): 4.5 min on 4 vCPUs (AMD EPYC).", "G₀W₀@r²SCAN quasiparticle energies with their ground state (12 atoms, 4 k-points, 1,806 bands, 165 eV screening cutoff): 4.6 min on 16 vCPUs (AMD EPYC).", "G₀W₀@r²SCAN quasiparticle energies with their ground state (12 atoms, 4 k-points, 3,483 bands, 260 eV screening cutoff): 8.5 min on 60 vCPUs (AMD EPYC).", "r²SCAN+rVV10 single point with band energies (12 atoms, 80 k-points, bands at 6 k-points): 12 s on 16 vCPUs (AMD EPYC).", "r²SCAN+rVV10 single point with band energies (12 atoms, 80 k-points, bands at 2 k-points): 27 s on 4 vCPUs (AMD EPYC).", "r²SCAN single point, 2 runs (12 atoms): 11 s (3×3×3 k-mesh) and 32 s (5×5×5 k-mesh) on 4 vCPUs (AMD EPYC).", "r²SCAN single point with band energies (12 atoms, 80 k-points, bands at 104 k-points): 28 s on 16 vCPUs (AMD EPYC).", "r²SCAN single point with band energies (12 atoms, 80 k-points, bands at 5 k-points): 22 s on 4 vCPUs (AMD EPYC).", "r²SCAN+SOC single point with band energies (12 atoms, 45 k-points, with a search for the band edges over many further k-points): 60 s on 16 vCPUs (AMD EPYC).", "r²SCAN single point with band energies (12 atoms, 80 k-points, bands at 2 k-points): 27 s on 4 vCPUs (AMD EPYC).", "Together these used 11 vCPU-hours."]}}